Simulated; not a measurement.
{"formula": "Sc3Ru3Ge2As", "space_group": "P-62m", "property": "relaxed structure and formation energy", "method": {"name": "r²SCAN", "program": "dft", "known_error": "On alloys and other crystals with few anions or none in our tests, it missed measured formation enthalpies by 0.05 eV per atom and volumes by 1.5% on average. Its competing phases and elements may have used any of our builds. Put on one zero, their energies agreed within 0.13 meV per atom in nine of ten, but about one magnetic run in fifty ended in another state."}, "notes": ["A learned potential took the relaxation's first steps, and DFT finished it. No distortion of lower symmetry was looked for, except any that an order of spins or orbitals brings, so the crystal may be unstable against one.", "The hull is built from a list of measured and predicted phases of these elements, in the same method. Most of those were relaxed by a learned potential and then loosely by DFT, which in a few left the potential's cell as it was.", "In our tests the cohesive energies of 22 transition metals missed by 0.4 eV per atom on average, and a compound carries its elements' errors in proportion.", "The states at the Fermi level are averaged over about 0.1 eV.", "Our list of phases has no other structure of this formula, so none was compared."], "values": {"formation_energy_eV_per_atom": -0.873, "energy_above_hull_meV_per_atom": 76, "cohesive_energy_eV_per_atom": 5.5, "band_gap_eV": 0.0, "states_at_fermi_level_per_eV_per_atom": 0.42, "unenhanced_sommerfeld_coefficient_mJ_per_K2_per_mol_of_atoms": 0.99, "density_g_per_cm3": 7.5, "volume_Å3_per_atom": 16.2, "magnetic_order": "none", "dimensions_of_bonding": 3, "is_polar": false, "nearest_neighbours_Å": {"Ru–As": 2.46, "Ru–Ge": 2.64, "Sc–Ge": 2.75}, "neighbours": {"Sc": "4 Ge at 2.75 Å, 1 As at 2.78 Å, 6 Ru (2 at 2.99 and 4 at 3.01 Å) and 6 Sc (2 at 3.57 and 4 at 3.61 Å)", "Ru": "2 As at 2.46 Å, 2 Ge at 2.64 Å, 2 Ru at 2.93 Å and 6 Sc (2 at 2.99 and 4 at 3.01 Å)", "Ge": "3 Ru at 2.64 Å and 6 Sc at 2.75 Å", "As": "6 Ru at 2.46 Å and 3 Sc at 2.78 Å [AsRu₆Sc₃ tricapped trigonal prism]"}, "shortest_distances_of_other_pairs_Å": {"Ge–Ge": 3.57}, "lowest_mixture_of_other_formulas": [{"formula": "ScRuGe", "space_group": "P-62m", "share_of_atoms": 0.5, "formation_energy_eV_per_atom": -0.849, "structure_is_from": "the Materials Project"}, {"formula": "Sc3Ru3GeAs2", "space_group": "P-62m", "share_of_atoms": 0.5, "formation_energy_eV_per_atom": -1.049, "structure_is_from": "OQMD"}], "energy_above_that_mixture_meV_per_atom": 76}, "structure": {"cell": {"a": 6.863, "c": 3.574}, "sites": [["Sc", "3f", 0.405, 0, 0], ["Ru", "3g", 0.7538, 0, 0.5], ["Ge", "2d", "1/3", "2/3", 0.5], ["As", "1a", 0, 0, 0]], "relaxed_in": "r²SCAN", "before_relaxation": {"source": "a calculated one from the Open Quantum Materials Database", "space_group": "P-62m", "cell": {"a": 6.896, "c": 3.598}, "sites": [["Sc", "3f", 0.405, 0, 0], ["Ru", "3g", 0.7526, 0, 0.5], ["Ge", "2d", "1/3", "2/3", 0.5], ["As", "1a", 0, 0, 0]]}}, "notes_on_the_results": {"notes": ["The formation energy is relative to hcp Sc (ferromagnetic in r²SCAN, unlike the real metal; the moments lower that metal by about 40 meV per Sc atom), hcp Ru, diamond Ge and black As (not its usual form).", "No lower state came from starting with parallel or opposed spins. The first, coarse run had moments, which died in the relaxation."]}, "run_times": {"relaxation_and_ground_state": ["The learned potential PET-MAD, first guess at the structure, which DFT may not use (9 atoms): 11 s on 4 vCPUs (AMD EPYC).", "r²SCAN single point, 9 runs: from 10 s (9 atoms, 250 k-points, light settings) to 37 s (18 atoms, 5×5×5 k-mesh, spin-polarised, light settings) on 4 vCPUs, summing to 3.2 min.", "r²SCAN single point, 3 runs (18 atoms, 180 k-points, spin-polarised, light settings): 20 to 45 s each on 16 vCPUs (AMD EPYC), summing to 93 s.", "r²SCAN relaxation, 3 runs (9 atoms): from 13 s to 19 s (both of those: 360 k-points, spin-polarised, 6 steps) on 16 vCPUs (AMD EPYC), summing to 45 s.", "r²SCAN single point with band energies (9 atoms, 396 k-points, bands at 148 k-points): 10 s on 16 vCPUs (AMD EPYC).", "Together these used 53 vCPU-minutes."]}}